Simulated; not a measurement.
{"material": "amorphous SiO₂/largely crystalline HfO₂ with an oxide layer of 50% Nd and 50% Sc, at 3.6×10¹⁴ cations/cm²", "family": "thinner and thicker dipole layers between amorphous silica and largely crystalline hafnia", "design": {"dopant": "Sc", "codopant": "Nd", "share": 50, "cations": 4}, "added_cations_1e14_per_cm2": {"Nd": 1.81, "Sc": 1.81}, "method": "Learned potentials made this structure. NEP89 quenched the two films, and PET-MAD relaxed them, and then, with every mass set to 25 u, melted the middle of the stack at 5000 K, held it at 3200 K for 4.5 ps, cooled it to 1400 K in 9 ps and then to 100 K, and relaxed it. r²SCAN in our DFT code at 500 eV (PAW, Γ point, dipole correction) then relaxed it for up to 12 steps, towards 0.12 eV/Å. Atoms tagged 0 stayed where the potentials put them, and those tagged 2 moved as one body. The undoped stacks' and crystalline oxides' values were calculated beforehand in our DFT code, with the same PAW files. A threshold shift is the vacuum step of a blank, which is the same stack with a layer of HfO₂, less this stack's. The learned potential is poor for open 4f shells, so it melted La in place of Nd, and only the DFT relaxation tells the two apart. There Nd is trivalent, with its 4f electrons held in the core, so their levels are left out of the gap. The blank's layer has as many cations as this one. What HSE06 adds to the blank is taken from a blank with eight. No cell was tested for whether bonds still join the silica to the hafnia.", "check_against_measurements": "At this dose the method failed its check. With La, Al and Y, mean shifts from the blank were 0.165 V off, where predicting no shift gives 0.166, though the three came out in the measured order. From the stack with no layer, which wasn't the check's zero, they were 0.05 V off. The measured values were interpolated or scaled from other doses, and the other elements and quantities are unchecked at this one. No measured shift was compared for Nd. Measured with Sc alone, in other stacks: −0.05 V for a whole film of its oxide, with fixed charge taken out (Adachi et al., ECS Transactions 11(4), 157, 2007).", "limits": "There is no silicon channel, gate metal or fixed charge, and the layer was put at the interface by hand. The potentials have no explicit long-range electrostatics. PET-MAD's energies favour large dipoles more than r²SCAN's do, so it probably exaggerates differences between layers. The slab's free faces can set its gap. The melt's height is fixed by an assumed volume for each oxide, which the added thickness mostly repeats.", "note": "This is one small glass. Its step scatters from glass to glass by 0.6 to 1.2 V, depending on the layer, so only the mean of many is a prediction. A state's shares are as our DFT code divides it among the atoms, and another division would give other shares.", "caution": "Some of these results are doubtful; see the notes after them.", "zero_of_the_shifts": "The blank only adds HfO₂ to HfO₂, which should shift nothing, yet its vacuum step lies 0.21 ± 0.05 V from that of the stack with no layer, for an unknown cause. So the zero of these shifts is unsure by about that much, and those from the blank were mostly more negative than the measured ones.", "threshold_shift_of_all_cells_V": {"mean": -0.239, "standard_error": 0.07, "cells": 127, "mean_from_the_stack_with_no_layer": -0.028}, "r2SCAN": {"vacuum_step_hafnia_less_silica_eV": -1.707, "slab_gap_eV": 4.377, "highest_filled_state_shares": {"Si": 0.02, "O": 0.96, "Hf": 0.01, "Sc": 0.01, "Nd": 0.0}, "lowest_empty_state_shares": {"Si": 0.01, "O": 0.43, "Hf": 0.47, "Sc": 0.05, "Nd": 0.04}, "threshold_shift_V": 0.776, "largest_force_left_eV_per_angstrom": 0.094, "dopants": {"Nd": {"effective_coordination_number": 4.91, "oxygen_bond_angstrom": 2.384, "share_of_its_oxygens_on_Si": 0.27, "share_of_its_oxygens_on_Hf": 0.91}, "Sc": {"effective_coordination_number": 5.52, "oxygen_bond_angstrom": 2.089, "share_of_its_oxygens_on_Si": 0.2, "share_of_its_oxygens_on_Hf": 0.8}}, "Si_O_Si_bridges": 44, "oxygens_on_one_Si": 8, "O_O_bonds": 0}, "structure_from_the_learned_potentials": {"cell_angstrom": [10.5, 10.5, 28.0], "elements": "Si O Si O O Si Si O Si O O O O Si O Si O O O O Si O Si O O Si Si Si O O O O Si O O Si O O O Si O O O Si O Si O O O O O O O Si Si O O O O O O O Si Si Si O Si O O Si O O O Hf O O O Hf Hf O Hf O O O O O O O O O O Hf O O O Hf O O O Hf O O O O O Hf O O O Hf O Hf O Hf Hf O Hf O O O O O Hf Hf O Hf Hf O O O Hf O Hf Hf O O Hf O O O Hf O Hf Hf O Sc O O O Sc O Nd O Nd", "tags": "0000110001101111111110100001111010101101010011010100110011100000000011001221112122121221222111111121221122212212212212111222111122122112212221111111111111", "positions_angstrom": [[4.75, 7.036, 8.752], [2.42, 5.132, 6.006], [0.911, 1.338, 6.271], [9.968, 1.146, 5.502], [8.292, 10.456, 12.131], [7.434, 5.75, 9.366], [4.015, 5.354, 6.384], [6.361, 6.863, 8.962], [9.177, 10.267, 5.935], [10.349, 8.29, 10.106], [4.63, 2.018, 11.006], [8.077, 5.046, 8.105], [1.388, 7.504, 14.536], [3.55, 1.056, 10.263], [6.83, 4.518, 10.192], [2.231, 8.62, 13.68], [3.121, 4.128, 10.808], [0.038, 6.047, 11.919], [4.311, 0.747, 8.907], [2.264, 8.604, 9.402], [1.86, 3.526, 9.824], [4.184, 5.686, 7.993], [3.136, 8.59, 10.768], [8.884, 2.545, 8.217], [4.571, 6.675, 5.596], [6.017, 2.934, 6.359], [1.333, 4.062, 6.6], [8.111, 0.973, 10.921], [2.389, 8.115, 12.117], [2.811, 3.954, 15.214], [3.429, 10.165, 11.085], [9.097, 10.41, 7.575], [10.207, 4.44, 12.046], [2.568, 8.235, 5.615], [8.772, 8.794, 14.018], [8.727, 3.839, 7.244], [6.344, 10.094, 13.872], [6.874, 0.757, 9.905], [7.56, 3.459, 6.154], [10.107, 6.736, 10.527], [10.188, 4.301, 6.607], [7.727, 2.378, 11.588], [1.618, 2.688, 5.765], [0.97, 7.788, 8.968], [0.725, 6.223, 9.36], [7.937, 10.169, 13.699], [4.386, 8.223, 7.692], [8.488, 0.761, 14.792], [6.209, 0.022, 7.611], [9.491, 0.894, 10.041], [0.701, 8.116, 7.433], [10.209, 9.089, 5.415], [0.425, 3.809, 10.646], [4.233, 3.358, 11.819], [6.171, 10.5, 5.981], [0.667, 1.459, 7.871], [8.567, 6.444, 10.25], [3.658, 2.81, 13.238], [4.275, 7.514, 10.26], [5.818, 1.536, 5.52], [7.659, 10.104, 5.405], [1.819, 3.884, 8.121], [4.148, 8.184, 6.069], [5.887, 1.155, 8.721], [1.2, 8.951, 6.129], [4.926, 4.071, 5.967], [9.696, 1.158, 8.461], [5.078, 9.391, 5.48], [8.532, 4.558, 12.275], [7.181, 3.882, 11.626], [1.77, 10.483, 6.141], [5.759, 2.565, 7.93], [5.675, 4.026, 12.275], [4.303, 2.544, 22.17], [0.303, 9.547, 20.582], [9.449, 4.546, 18.177], [3.895, 5.902, 17.251], [7.926, 7.957, 17.216], [6.969, 7.794, 21.068], [3.889, 9.448, 16.971], [4.305, 6.042, 22.169], [3.16, 0.794, 22.592], [9.417, 7.828, 18.662], [5.602, 7.792, 22.54], [1.376, 6.166, 17.005], [0.305, 6.046, 20.582], [5.553, 9.546, 20.584], [6.355, 4.269, 18.856], [0.35, 4.294, 22.537], [8.079, 2.544, 20.779], [8.081, 6.044, 20.777], [5.546, 6.152, 18.443], [6.812, 6.305, 16.879], [1.357, 9.459, 16.893], [9.029, 2.582, 16.719], [4.644, 3.016, 15.221], [6.174, 4.166, 15.062], [4.187, 0.863, 18.62], [8.409, 4.294, 22.59], [0.046, 6.135, 18.504], [5.55, 2.545, 20.583], [3.161, 7.795, 22.591], [1.45, 0.707, 18.924], [1.498, 7.857, 18.958], [0.3, 2.543, 20.579], [9.554, 2.543, 22.167], [3.158, 4.294, 22.595], [2.172, 1.906, 10.056], [5.6, 4.293, 22.54], [9.557, 9.543, 22.17], [9.344, 6.956, 16.083], [9.554, 6.043, 22.167], [0.353, 0.795, 22.539], [2.493, 4.42, 17.081], [1.718, 4.294, 21.066], [2.831, 9.545, 20.78], [10.34, 8.593, 15.16], [5.553, 6.043, 20.582], [4.245, 7.789, 18.792], [3.614, 1.126, 15.443], [1.439, 4.251, 18.892], [8.411, 0.796, 22.594], [4.305, 9.544, 22.169], [6.968, 0.794, 21.069], [9.432, 0.848, 18.476], [2.722, 0.67, 17.305], [0.039, 9.635, 18.487], [6.199, 1.841, 16.512], [2.828, 2.545, 20.781], [2.832, 6.043, 20.78], [5.587, 2.37, 18.442], [5.601, 0.796, 22.541], [1.717, 0.793, 21.065], [2.804, 7.736, 17.422], [6.763, 7.825, 18.941], [8.08, 9.544, 20.786], [1.72, 7.794, 21.066], [6.814, 0.786, 18.872], [8.411, 7.791, 22.594], [0.352, 7.795, 22.538], [6.967, 4.294, 21.066], [9.265, 9.549, 16.748], [8.015, 0.836, 16.778], [10.393, 2.658, 18.304], [3.7, 8.797, 14.301], [5.363, 9.564, 18.52], [0.255, 3.648, 13.32], [4.106, 3.194, 17.3], [6.609, 9.489, 16.749], [4.954, 9.954, 15.195], [1.366, 2.391, 16.863], [1.541, 2.067, 14.215], [1.214, 9.925, 13.961], [8.172, 4.63, 15.852]]}, "structure_after_r2SCAN": {"cell_angstrom": [10.5, 10.5, 28.0], "elements": "Si O Si O O Si Si O Si O O O O Si O Si O O O O Si O Si O O Si Si Si O O O O Si O O Si O O O Si O O O Si O Si O O O O O O O Si Si O O O O O O O Si Si Si O Si O O Si O O O Hf O O O Hf Hf O Hf O O O O O O O O O O Hf O O O Hf O O O Hf O O O O O Hf O O O Hf O Hf O Hf Hf O Hf O O O O O Hf Hf O Hf Hf O O O Hf O Hf Hf O O Hf O O O Hf O Hf Hf O Sc O O O Sc O Nd O Nd", "tags": "0000110001101111111110100001111010101101010011010100110011100000000011001221112122121221222111111121221122212212212212111222111122122112212221111111111111", "positions_angstrom": [[4.75, 7.036, 8.752], [2.42, 5.132, 6.006], [0.911, 1.338, 6.271], [9.968, 1.146, 5.502], [8.28, 10.378, 12.043], [7.434, 5.748, 9.362], [4.015, 5.354, 6.384], [6.361, 6.863, 8.962], [9.177, 10.267, 5.935], [10.366, 8.289, 10.121], [4.65, 2.037, 10.893], [8.077, 5.046, 8.105], [1.344, 7.501, 14.46], [3.543, 1.052, 10.212], [6.846, 4.499, 10.179], [2.165, 8.611, 13.577], [3.113, 4.144, 10.748], [0.019, 6.037, 11.918], [4.302, 0.715, 8.864], [2.265, 8.627, 9.354], [1.844, 3.528, 9.802], [4.184, 5.686, 7.993], [3.125, 8.601, 10.724], [8.884, 2.545, 8.217], [4.571, 6.675, 5.596], [6.017, 2.934, 6.359], [1.333, 4.062, 6.6], [8.116, 0.965, 10.897], [2.314, 8.101, 12.024], [2.715, 3.919, 15.011], [3.422, 10.174, 11.062], [9.097, 10.41, 7.575], [10.178, 4.433, 12.033], [2.568, 8.235, 5.615], [8.678, 8.707, 13.945], [8.727, 3.839, 7.244], [6.255, 10.006, 13.696], [6.88, 0.762, 9.891], [7.56, 3.459, 6.154], [10.108, 6.734, 10.523], [10.188, 4.301, 6.607], [7.726, 2.354, 11.608], [1.618, 2.688, 5.765], [0.97, 7.788, 8.968], [0.728, 6.223, 9.359], [7.849, 10.076, 13.581], [4.386, 8.223, 7.692], [8.376, 0.697, 14.648], [6.209, 0.022, 7.611], [9.509, 0.911, 10.043], [0.701, 8.116, 7.433], [10.209, 9.089, 5.415], [0.413, 3.805, 10.636], [4.224, 3.353, 11.726], [6.171, 10.5, 5.981], [0.667, 1.459, 7.871], [8.569, 6.444, 10.242], [3.618, 2.732, 13.098], [4.261, 7.513, 10.25], [5.818, 1.536, 5.52], [7.659, 10.104, 5.405], [1.819, 3.884, 8.121], [4.148, 8.184, 6.069], [5.887, 1.155, 8.721], [1.2, 8.951, 6.129], [4.926, 4.071, 5.967], [9.696, 1.158, 8.461], [5.078, 9.391, 5.48], [8.497, 4.559, 12.278], [7.168, 3.859, 11.614], [1.77, 10.483, 6.141], [5.759, 2.565, 7.93], [5.649, 4.005, 12.233], [4.137, 2.53, 21.945], [0.136, 9.534, 20.357], [9.312, 4.563, 17.943], [3.795, 5.865, 17.017], [7.801, 7.945, 17.053], [6.803, 7.78, 20.842], [3.736, 9.448, 16.8], [4.139, 6.029, 21.944], [2.994, 0.781, 22.367], [9.259, 7.846, 18.533], [5.436, 7.778, 22.315], [1.291, 6.129, 16.799], [0.139, 6.032, 20.357], [5.387, 9.532, 20.359], [6.216, 4.244, 18.648], [0.184, 4.28, 22.312], [7.913, 2.53, 20.554], [7.915, 6.03, 20.552], [5.428, 6.115, 18.208], [6.745, 6.273, 16.688], [1.192, 9.446, 16.678], [8.811, 2.603, 16.545], [4.586, 2.99, 15.061], [6.119, 4.113, 14.967], [4.045, 0.858, 18.425], [8.243, 4.28, 22.365], [-0.104, 6.168, 18.237], [5.384, 2.531, 20.358], [2.995, 7.781, 22.366], [1.305, 0.699, 18.71], [1.361, 7.847, 18.722], [0.134, 2.529, 20.354], [9.388, 2.529, 21.942], [2.992, 4.281, 22.37], [2.161, 1.907, 10.049], [5.434, 4.279, 22.314], [9.391, 9.529, 21.945], [9.343, 6.914, 16.065], [9.388, 6.029, 21.942], [0.187, 0.781, 22.314], [2.369, 4.39, 16.855], [1.552, 4.28, 20.841], [2.665, 9.531, 20.555], [10.288, 8.599, 15.058], [5.387, 6.03, 20.357], [4.112, 7.746, 18.562], [3.483, 1.105, 15.269], [1.281, 4.21, 18.659], [8.245, 0.782, 22.369], [4.139, 9.53, 21.944], [6.802, 0.78, 20.844], [9.297, 0.861, 18.268], [2.587, 0.657, 17.11], [-0.109, 9.639, 18.294], [5.994, 1.724, 16.284], [2.662, 2.531, 20.556], [2.666, 6.029, 20.555], [5.451, 2.346, 18.232], [5.435, 0.782, 22.316], [1.551, 0.78, 20.84], [2.686, 7.694, 17.193], [6.61, 7.813, 18.725], [7.914, 9.531, 20.561], [1.553, 7.78, 20.841], [6.679, 0.764, 18.649], [8.244, 7.777, 22.368], [0.186, 7.782, 22.313], [6.801, 4.28, 20.841], [9.114, 9.536, 16.597], [7.879, 0.825, 16.606], [10.25, 2.665, 18.084], [3.631, 8.79, 14.182], [5.206, 9.54, 18.309], [0.183, 3.631, 13.307], [3.98, 3.185, 17.121], [6.46, 9.451, 16.558], [4.881, 9.968, 15.055], [1.205, 2.354, 16.61], [1.541, 2.02, 14.051], [1.139, 9.915, 13.836], [8.137, 4.669, 15.687]]}, "notes_on_the_results": {"known_limit": "Where our DFT code holds a lanthanide's 4f shell in the core, it uses pslibrary's PAW files with an added f projector. That projector was set by agreement with VASP, so a repeat in VASP isn't wholly independent. "}, "run_times": ["melt and quench of 2 cells with the learned potential PET-MAD, 64 runs (154 atoms): 2,997 to 4,966 s each on 4 vCPUs (AMD EPYC, Intel Xeon).", "r²SCAN relaxation in our DFT code, 128 runs (154 atoms): 98 to 805 s each on 16 vCPUs (AMD EPYC, Intel Xeon).", "HSE06 single point in our DFT code, 4 runs (154 atoms): 372 to 585 s each on 16 vCPUs (AMD EPYC)."]}